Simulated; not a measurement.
{"formula": "TbNiGa", "space_group": "Pnma", "property": "relaxed structure and formation energy", "method": {"name": "r²SCAN", "program": "our DFT code", "known_error": "On compounds of trivalent lanthanides with 4f in the core in our tests, it missed measured volumes by 1.5% and five formation enthalpies by 0.1 eV per atom on average. Its competing phases and elements may have used one too. Put on one zero, their energies agreed within 0.13 meV per atom in nine of ten, but about one magnetic run in fifty ended in another state."}, "notes": ["A learned potential took the relaxation's first steps, and DFT finished it. No distortion of lower symmetry was looked for, except any that an order of spins or orbitals brings, so the crystal may be unstable against one.", "The hull is built from a list of measured and predicted phases of these elements, in the same method. Most of those were relaxed by a learned potential and then loosely by DFT, which in a few left the potential's cell as it was.", "The states at the Fermi level are averaged over about 0.1 eV.", "Tb is calculated as trivalent, with its 4f electrons held in the core, so their moment and levels are left out. Its PAW file is pslibrary's, regenerated with an added f projector that was set by agreement with VASP.", "Holding 4f in the core leaves false steps in formation energy from one lanthanide to the next. The energy above the hull mostly cancels these steps. A frozen 4f shell overstates the lanthanides' contraction. In our r²SCAN tests against measured cells, insulators' volumes were typically 2% too large with Pr or Nd and 1 to 2% too small with Dy to Tm, against 0.5% too large with Y, La or Lu."], "structure": {"cell": {"a": 6.873, "b": 4.297, "c": 7.222}, "sites": [["Tb", "4c", 0.0205, 0.25, 0.1959], ["Ni", "4c", 0.2952, 0.25, 0.9081], ["Ga", "4c", 0.1765, 0.25, 0.5805]], "relaxed_in": "r²SCAN", "before_relaxation": {"source": "a calculated one from the Materials Project", "space_group": "Pnma", "cell": {"a": 6.883, "b": 4.317, "c": 7.18}, "sites": [["Tb", "4c", 0.0215, 0.25, 0.1967], ["Ni", "4c", 0.2966, 0.25, 0.9099], ["Ga", "4c", 0.1785, 0.25, 0.5819]]}}, "values": {"formation_energy_eV_per_atom": -0.669, "energy_above_hull_meV_per_atom": 0, "band_gap_eV": 0.0, "states_at_fermi_level_per_eV_per_atom": 0.59, "unenhanced_sommerfeld_coefficient_mJ_per_K2_per_mol_of_atoms": 1.39, "density_g_per_cm3": 8.95, "volume_Å3_per_atom": 17.77, "magnetic_order_without_4f_moments": "none", "dimensions_of_bonding": 3, "is_polar": false, "nearest_neighbours_Å": {"Ni–Ga": 2.49, "Tb–Ni": 2.81}, "neighbours": {"Tb": "6 Ni at 2.81 to 3.25 Å, 6 Ga at 2.98 to 3.11 Å and 4 Tb (2 at 3.52 and 2 at 3.56 Å)", "Ni": "4 Ga (2 at 2.49, 1 at 2.50 and 1 at 2.62 Å) and 6 Tb at 2.81 to 3.25 Å", "Ga": "4 Ni (2 at 2.49, 1 at 2.50 and 1 at 2.62 Å) and 6 Tb at 2.98 to 3.11 Å"}, "shortest_distances_of_other_pairs_Å": {"Ga–Ga": 3.44, "Ni–Ni": 3.78}, "lowest_mixture_of_other_formulas": [{"formula": "Tb2Ni2Ga", "space_group": "Immm", "share_of_atoms": 0.556, "formation_energy_eV_per_atom": -0.578, "structure_is_from": "the Materials Project"}, {"formula": "TbNiGa2", "space_group": "Cmmm", "share_of_atoms": 0.444, "formation_energy_eV_per_atom": -0.714, "structure_is_by_analogy": true}], "energy_above_that_mixture_meV_per_atom": -31}, "notes_on_the_results": {"notes": ["The formation energy is relative to hcp Tb (taken without spin, though weak 5d moments would lower it by about 20 meV per atom), ferromagnetic fcc Ni and α-Ga.", "Learned potentials relaxed some other structures of this formula and put them higher, and DFT didn't calculate them, so one may still be lower. The nearest are in space groups P-62m and C2/m, and are estimated to lie about 40 and 45 meV per atom higher.", "The relaxed crystal is itself among the listed phases, one from the Materials Project, and the Materials Project or the COD lists a sample in its space group.", "No lower state came from starting with parallel or opposed spins."]}, "run_times": {"relaxation_and_ground_state": ["The learned potential PET-OMat, first guess at the structure, which DFT may not use (12 atoms): 9 s on 4 vCPUs (Intel Xeon).", "Our DFT code, r²SCAN single point, 8 runs (12 atoms): from 9 s (160 k-points, light settings) to 69 s (160 k-points, spin-polarised, light settings) on 4 vCPUs, summing to 3.3 min.", "Our DFT code, r²SCAN single point, 2 runs: 3 s (12 atoms, 400 k-points) and 4 s (24 atoms, 96 k-points, spin-polarised, light settings) on one H100 GPU.", "Our DFT code, r²SCAN single point, 2 runs (spin-polarised, light settings): 7 s (12 atoms, 160 k-points) and 19 s (24 atoms, 96 k-points) on 16 vCPUs (AMD EPYC).", "Our DFT code, r²SCAN relaxation (12 atoms, 200 k-points, 6 steps): 11 s on 16 vCPUs (AMD EPYC).", "Our DFT code, r²SCAN single point with band energies (12 atoms, 224 k-points, bands at 198 k-points): 4 s on one H100 GPU.", "Together these used 24 vCPU-minutes and 10 s of an H100."]}}